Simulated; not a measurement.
{"material": "amorphous SiO₂/largely crystalline HfO₂ with an oxide layer of 75% Mo and 25% Ti", "family": "dipole layers between amorphous silica and largely crystalline hafnia", "design": {"dopant": "Mo", "codopant": "Ti", "share": 25}, "added_cations_1e14_per_cm2": {"Mo": 5.44, "Ti": 1.81}, "method": "Learned potentials made this structure. NEP89 quenched the two films, and PET-MAD relaxed them, and then, with every mass set to 25 u, melted the middle of the stack at 5000 K, held it at 3200 K for 4.5 ps, cooled it to 1400 K in 9 ps and then to 100 K, and relaxed it. r²SCAN at 500 eV (PAW, Γ point, dipole correction) then relaxed it for up to 12 steps, towards 0.12 eV/Å. Atoms tagged 0 stayed where the potentials put them, and those tagged 2 moved as one body. The undoped stacks' and crystalline oxides' values were calculated beforehand in the DFT code, with the same PAW files. A threshold shift is the vacuum step of a blank, which is the same stack with a layer of HfO₂, less this stack's.", "check_against_measurements": "This method missed its check: for six elements, differences between mean shifts were 0.32 V off, where 0.25 was allowed and predicting no change gives 0.44. That supports a large change's direction, and not its size. The other quantities are unchecked. No measured shift was compared for Mo. Measured with Ti alone, in other stacks: about +0.25 V for 1 nm of its oxide (Maeng et al., Applied Physics Letters 96, 082905, 2010).", "limits": "There is no silicon channel, gate metal or fixed charge, and the layer was put at the interface by hand. The potentials have no explicit long-range electrostatics. PET-MAD's energies favour large dipoles more than r²SCAN's do, so it probably exaggerates differences between layers. The slab's free faces can set its gap. The melt's height is fixed by an assumed volume for each oxide, which the added thickness mostly repeats.", "note": "This is one small glass. Its step scatters from glass to glass by 0.6 to 1.2 V, depending on the layer, so only the mean of many is a prediction. A state's shares are as the DFT code divides it among the atoms, and another division would give other shares.", "zero_of_the_shifts": "The blank only adds HfO₂ to HfO₂, which should shift nothing, yet its vacuum step lies 0.26 ± 0.05 V from that of the stack with no layer, for an unknown cause. So the zero of these shifts is unsure by about that much, and those from the blank were mostly more negative than the measured ones.", "threshold_shift_of_all_cells_V": {"mean": -0.298, "standard_error": 0.073, "cells": 119, "mean_from_the_stack_with_no_layer": -0.015}, "r2SCAN": {"vacuum_step_hafnia_less_silica_eV": -0.571, "slab_gap_eV": 1.768, "highest_filled_state_shares": {"O": 0.94, "Si": 0.0, "Hf": 0.06, "Mo": 0.0, "Ti": 0.0}, "lowest_empty_state_shares": {"O": 0.39, "Si": 0.01, "Hf": 0.01, "Mo": 0.57, "Ti": 0.0}, "threshold_shift_V": -0.844, "largest_force_left_eV_per_angstrom": 0.112, "dopants": {"Mo": {"effective_coordination_number": 4.23, "oxygen_bond_angstrom": 1.805, "share_of_its_oxygens_on_Si": 0.18, "share_of_its_oxygens_on_Hf": 0.64}, "Ti": {"effective_coordination_number": 3.68, "oxygen_bond_angstrom": 1.808, "share_of_its_oxygens_on_Si": 0.43, "share_of_its_oxygens_on_Hf": 0.43}}, "Si_O_Si_bridges": 43, "oxygens_on_one_Si": 10, "O_O_bonds": 0}, "structure_from_the_learned_potentials": {"cell_angstrom": [10.5, 10.5, 30.0], "elements": "O O O O O Si Si O Si Si Si O Si Si O O O Si O Si Si O O Si Si Si O O O O O Si O O O O O O O O Si O O O Si O O O O O O O O Si O O O Si Si O Si Si Si O Si O Si O O O O O Hf O O O Hf O Hf O O O O O O O Hf O O O Hf Hf O O O O Hf O O O O O O Hf Hf O Hf O Hf O O Hf O O Hf Hf O O Hf O Hf O Hf O Hf O Hf O O Hf O Hf O O Hf O O O O O O O Hf Hf O O O O O O O O O O O O O Mo O Mo Mo Mo Ti O O Mo Mo O O O O O O Ti", "tags": "101011000000111100101101001100010011001110100001010111001011010010110110211222221212112212212221212111111112222111222112211211122212121221211211111111111111111111111111111111", "positions_angstrom": [[9.694, 7.298, 10.068], [6.463, 9.793, 5.133], [8.393, 6.182, 12.011], [7.145, 3.904, 5.514], [5.959, 6.572, 12.686], [9.254, 0.815, 8.836], [5.062, 9.721, 5.971], [4.737, 3.018, 6.057], [2.286, 0.317, 6.051], [1.471, 7.931, 7.32], [6.609, 5.971, 8.406], [3.157, 4.156, 7.787], [2.031, 5.744, 11.673], [9.602, 5.962, 10.965], [1.263, 8.253, 8.919], [2.714, 4.797, 12.775], [5.326, 6.929, 8.032], [5.747, 4.28, 6.249], [3.933, 7.536, 13.933], [3.699, 2.698, 7.247], [0.079, 8.654, 9.952], [4.84, 2.555, 11.09], [3.79, 0.089, 5.415], [6.879, 5.799, 11.634], [8.681, 3.822, 6.082], [6.807, 9.943, 8.4], [9.664, 9.908, 9.502], [4.584, 8.544, 11.535], [4.597, 8.189, 5.862], [6.177, 4.528, 7.8], [0.676, 4.201, 8.426], [3.902, 1.862, 9.944], [8.748, 3.639, 7.702], [8.982, 10.395, 5.194], [0.426, 5.627, 11.796], [6.64, 5.984, 10.042], [1.889, 9.407, 6.762], [8.011, 6.479, 7.686], [9.801, 2.151, 9.581], [7.629, 0.822, 8.729], [2.169, 4.106, 9.09], [4.516, 2.015, 8.466], [2.827, 1.932, 13.644], [9.978, 0.842, 7.41], [9.97, 1.032, 5.794], [5.452, 10.163, 7.51], [8.366, 7.775, 5.371], [2.481, 2.677, 9.885], [2.732, 6.909, 7.068], [0.528, 9.12, 11.439], [0.962, 0.732, 5.187], [2.989, 9.82, 13.072], [3.986, 0.283, 10.304], [3.392, 8.315, 12.612], [9.45, 2.54, 5.435], [2.49, 1.681, 6.924], [5.866, 0.262, 12.172], [7.912, 9.303, 5.712], [5.204, 9.89, 10.934], [6.311, 9.392, 9.84], [9.066, 6.73, 6.426], [5.495, 7.191, 14.092], [4.341, 6.862, 6.722], [4.889, 5.607, 5.817], [3.212, 0.468, 14.211], [9.337, 5.275, 5.744], [9.739, 3.647, 8.96], [7.757, 1.93, 11.244], [0.046, 7.358, 6.756], [2.436, 5.299, 10.149], [9.192, 4.675, 10.072], [7.828, 9.237, 7.346], [9.5, 9.361, 23.327], [1.341, 5.787, 20.788], [5.961, 9.043, 17.365], [0.112, 0.612, 23.047], [6.831, 7.611, 24.418], [5.68, 2.361, 24.857], [4.24, 2.36, 23.337], [2.872, 9.353, 24.8], [9.208, 9.416, 21.128], [0.427, 5.862, 24.863], [2.251, 0.025, 15.415], [5.68, 5.865, 24.857], [6.829, 1.174, 18.711], [9.122, 2.342, 21.101], [6.832, 4.112, 24.423], [2.87, 5.856, 24.811], [6.689, 6.032, 20.9], [0.113, 4.11, 23.05], [9.497, 2.362, 23.33], [7.952, 4.067, 20.726], [2.834, 0.61, 22.852], [5.36, 4.11, 23.041], [2.871, 2.352, 24.816], [3.977, 9.227, 21.135], [9.498, 5.862, 23.326], [3.987, 2.445, 21.218], [0.428, 2.359, 24.867], [4.386, 3.713, 15.017], [1.238, 7.592, 19.185], [9.537, 2.352, 17.138], [0.44, 9.496, 17.265], [0.71, 3.542, 17.21], [4.962, 9.341, 19.246], [1.38, 0.326, 19.118], [7.967, 0.726, 20.627], [5.361, 7.608, 23.032], [4.243, 5.858, 23.336], [2.837, 7.598, 22.851], [8.119, 2.365, 24.795], [7.965, 7.594, 20.778], [1.493, 4.017, 15.447], [7.897, 0.159, 15.922], [1.58, 7.607, 24.436], [1.578, 4.106, 24.443], [8.088, 4.111, 22.838], [7.04, 2.508, 16.542], [5.19, 5.687, 19.618], [8.087, 0.616, 22.838], [6.828, 0.612, 24.42], [6.734, 9.214, 20.244], [2.545, 0.649, 20.796], [8.119, 9.362, 24.788], [5.196, 2.459, 19.493], [4.18, 0.652, 19.504], [2.47, 3.965, 20.744], [2.835, 4.099, 22.859], [0.429, 9.359, 24.864], [4.244, 9.358, 23.329], [3.938, 4.12, 19.284], [1.58, 0.608, 24.438], [5.815, 6.362, 15.449], [0.116, 7.612, 23.042], [0.067, 9.263, 19.468], [5.68, 9.361, 24.85], [8.12, 5.865, 24.79], [1.486, 2.29, 20.967], [8.09, 7.609, 22.835], [9.221, 5.871, 21.242], [3.908, 5.848, 21.233], [5.358, 0.612, 23.035], [2.617, 7.58, 20.735], [6.79, 10.422, 14.079], [8.387, 9.924, 13.047], [4.768, 0.627, 14.833], [1.78, 1.891, 17.183], [6.537, 6.529, 18.169], [0.286, 0.867, 13.356], [4.155, 7.464, 19.249], [6.713, 2.056, 13.842], [2.374, 7.308, 11.895], [9.031, 0.265, 18.8], [0.216, 8.781, 14.27], [0.19, 5.73, 17.522], [8.305, 7.733, 16.404], [9.286, 7.473, 19.252], [6.419, 2.438, 12.085], [6.637, 2.218, 20.969], [8.125, 1.253, 17.326], [10.236, 9.802, 13.019], [1.872, 0.013, 17.245], [2.755, 3.673, 14.222], [6.627, 4.24, 12.053], [6.487, 4.076, 19.289], [6.674, 7.525, 16.723], [0.051, 5.853, 19.277], [6.276, 8.569, 14.483], [4.644, 2.226, 17.393], [1.31, 4.186, 18.989], [1.425, 9.309, 21.032], [9.248, 4.546, 19.203], [3.277, 9.586, 17.732], [5.271, 2.338, 15.831]]}, "structure_after_r2SCAN": {"cell_angstrom": [10.5, 10.5, 30.0], "elements": "O O O O O Si Si O Si Si Si O Si Si O O O Si O Si Si O O Si Si Si O O O O O Si O O O O O O O O Si O O O Si O O O O O O O O Si O O O Si Si O Si Si Si O Si O Si O O O O O Hf O O O Hf O Hf O O O O O O O Hf O O O Hf Hf O O O O Hf O O O O O O Hf Hf O Hf O Hf O O Hf O O Hf Hf O O Hf O Hf O Hf O Hf O Hf O O Hf O Hf O O Hf O O O O O O O Hf Hf O O O O O O O O O O O O O Mo O Mo Mo Mo Ti O O Mo Mo O O O O O O Ti", "tags": "101011000000111100101101001100010011001110100001010111001011010010110110211222221212112212212221212111111112222111222112211211122212121221211211111111111111111111111111111111", "positions_angstrom": [[9.773, 7.345, 10.244], [6.463, 9.793, 5.133], [8.344, 6.14, 12.026], [7.145, 3.904, 5.514], [5.816, 6.119, 12.638], [9.243, 0.819, 8.838], [5.062, 9.721, 5.971], [4.737, 3.018, 6.057], [2.286, 0.317, 6.051], [1.471, 7.931, 7.32], [6.609, 5.971, 8.406], [3.157, 4.156, 7.787], [1.998, 5.618, 11.704], [9.603, 5.95, 11.03], [1.256, 8.26, 8.911], [2.713, 4.656, 12.764], [5.326, 6.929, 8.032], [5.747, 4.28, 6.249], [3.919, 7.377, 13.846], [3.699, 2.698, 7.247], [0.118, 8.701, 9.974], [4.9, 2.426, 11.08], [3.79, 0.089, 5.415], [6.898, 5.584, 11.589], [8.681, 3.822, 6.082], [6.807, 9.943, 8.4], [9.639, 9.893, 9.479], [4.557, 8.377, 11.422], [4.597, 8.189, 5.862], [6.177, 4.528, 7.8], [0.676, 4.201, 8.426], [3.915, 1.798, 9.941], [8.748, 3.639, 7.702], [8.982, 10.395, 5.194], [0.392, 5.486, 11.856], [6.638, 5.919, 10.027], [1.889, 9.407, 6.762], [8.011, 6.479, 7.686], [9.784, 2.165, 9.582], [7.619, 0.833, 8.694], [2.168, 4.061, 9.09], [4.516, 2.015, 8.466], [2.877, 1.712, 13.702], [9.978, 0.842, 7.41], [9.97, 1.032, 5.794], [5.452, 10.163, 7.51], [8.366, 7.775, 5.371], [2.493, 2.626, 9.877], [2.732, 6.909, 7.068], [0.648, 9.31, 11.38], [0.962, 0.732, 5.187], [3.017, 9.679, 12.971], [3.972, 0.198, 10.242], [3.384, 8.166, 12.534], [9.45, 2.54, 5.435], [2.49, 1.681, 6.924], [5.834, 0.095, 12.123], [7.912, 9.303, 5.712], [5.16, 9.765, 10.882], [6.32, 9.341, 9.81], [9.066, 6.73, 6.426], [5.462, 6.943, 13.972], [4.341, 6.862, 6.722], [4.889, 5.607, 5.817], [3.247, 0.223, 14.2], [9.337, 5.275, 5.744], [9.736, 3.664, 8.96], [7.834, 1.53, 11.225], [0.046, 7.358, 6.756], [2.407, 5.233, 10.167], [9.2, 4.732, 10.036], [7.828, 9.237, 7.346], [9.05, 8.876, 23.222], [0.907, 5.314, 20.605], [5.68, 8.64, 17.268], [-0.338, 0.126, 22.943], [6.381, 7.126, 24.313], [5.23, 1.876, 24.752], [3.79, 1.874, 23.233], [2.422, 8.867, 24.695], [8.806, 8.921, 21.013], [-0.022, 5.376, 24.758], [2.324, -0.375, 15.361], [5.23, 5.379, 24.752], [6.613, 0.828, 18.605], [8.721, 1.883, 20.974], [6.382, 3.626, 24.318], [2.42, 5.371, 24.706], [6.25, 5.556, 20.897], [-0.337, 3.624, 22.946], [9.047, 1.876, 23.225], [7.582, 3.615, 20.635], [2.385, 0.124, 22.747], [4.91, 3.624, 22.936], [2.421, 1.866, 24.711], [3.565, 8.766, 21.004], [9.048, 5.376, 23.221], [3.566, 1.941, 21.098], [-0.022, 1.873, 24.762], [4.431, 3.551, 14.98], [0.919, 7.167, 19.026], [9.372, 1.95, 17.087], [0.186, 9.091, 17.004], [0.596, 3.063, 17.052], [4.582, 8.85, 19.15], [1.104, -0.195, 18.965], [7.583, 0.255, 20.53], [4.912, 7.122, 22.927], [3.793, 5.372, 23.232], [2.388, 7.112, 22.747], [7.669, 1.88, 24.69], [7.571, 7.09, 20.663], [1.539, 3.726, 15.413], [7.743, -0.217, 15.865], [1.13, 7.121, 24.332], [1.128, 3.621, 24.338], [7.638, 3.626, 22.733], [6.904, 2.182, 16.475], [4.813, 5.221, 19.577], [7.638, 0.13, 22.733], [6.379, 0.127, 24.316], [6.368, 8.758, 20.104], [2.191, 0.192, 20.675], [7.669, 8.877, 24.683], [4.849, 1.994, 19.392], [3.853, 0.186, 19.346], [2.066, 3.473, 20.63], [2.385, 3.614, 22.754], [-0.021, 8.874, 24.759], [3.795, 8.872, 23.224], [3.58, 3.64, 19.205], [1.13, 0.122, 24.334], [5.707, 6.167, 15.383], [-0.334, 7.127, 22.938], [-0.267, 8.792, 19.372], [5.23, 8.876, 24.746], [7.67, 5.38, 24.685], [1.08, 1.793, 20.84], [7.64, 7.124, 22.73], [8.769, 5.387, 21.16], [3.462, 5.36, 21.129], [4.908, 0.126, 22.931], [2.217, 7.106, 20.613], [6.787, 10.16, 14.003], [8.457, 9.823, 12.992], [4.815, 0.345, 14.771], [1.576, 1.397, 17.066], [6.334, 6.183, 18.297], [0.324, 0.695, 13.652], [3.8, 6.967, 19.17], [6.744, 1.845, 13.755], [2.295, 7.199, 11.874], [8.764, -0.194, 18.692], [0.252, 8.503, 14.106], [-0.05, 5.273, 17.362], [8.109, 7.436, 16.503], [8.974, 6.992, 19.174], [6.527, 2.199, 12.011], [6.221, 1.71, 20.89], [7.957, 0.866, 17.28], [10.293, 9.714, 13.03], [1.656, -0.495, 17.11], [2.803, 3.482, 14.198], [6.913, 3.976, 11.844], [6.13, 3.632, 19.211], [6.49, 7.131, 16.807], [-0.311, 5.397, 19.082], [6.336, 8.286, 14.117], [4.416, 1.869, 17.266], [0.961, 3.645, 18.86], [1.019, 8.845, 20.942], [8.864, 4.162, 19.071], [2.971, 8.973, 17.653], [5.192, 2.079, 15.782]]}, "run_times": ["melt and quench of 2 cells with the learned potential PET-MAD, 64 runs (174 atoms): 2,381 to 6,620 s each on 4 vCPUs (AMD EPYC, Intel Xeon).", "r²SCAN relaxation, 127 runs (174 atoms): 99 to 1,526 s each on 16 vCPUs (AMD EPYC, Intel Xeon).", "HSE06 single point, 4 runs (174 atoms): 614 to 946 s each on 16 vCPUs (AMD EPYC, Intel Xeon)."]}